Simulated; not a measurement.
{"formula": "YSnBr5", "space_group": "P2_1/m", "property": "electric field gradients and quadrupole couplings", "method": {"name": "r²SCAN+rVV10", "program": "dft", "known_error": "In our tests on 74 crystals, 83 quadrupole couplings of various elements lay typically 10% from the measured ones, and within 25% four times in five, though small ones can be far off."}, "notes": ["The gradients are for atoms at rest. Vzz is the tensor's principal value of largest size. A coupling is the size of eQVzz/h, for the isotope's tabulated quadrupole moment Q (Stone, IAEA, INDC(NDS)-0833, 2021). A site's number counts its element's sites in the structure's order.", "Spin–orbit coupling is left out, which can move the gradients at and beside Sn. In our tests it moved some heavy elements' by next to nothing, and Bi's in Bi₂Se₃ by over half.", "The remaining notes are on the crystal's structure and ground state.", "The gap of a halide in r²SCAN+rVV10 is typically 25 to 35% too narrow, by our tests."], "caution": "Some of these results are doubtful; see the notes after them.", "structure": {"cell": {"a": 7.771, "b": 4.217, "c": 13.329, "beta": 89.47}, "sites": [["Y", "2e", 0.0842, 0.25, 0.1494], ["Sn", "2e", 0.5822, 0.25, 0.6397], ["Br", "2e", 0.132, 0.25, 0.7867], ["Br", "2e", 0.1369, 0.25, 0.3667], ["Br", "2e", 0.4374, 0.25, 0.17], ["Br", "2e", 0.6633, 0.25, 0.4296], ["Br", "2e", 0.8125, 0.25, 0.99]], "relaxed_in": "r²SCAN+rVV10", "starting_structure": "a calculated one from the Alexandria database"}, "values": {"sites": {"Y": {"Vzz_1e21_V_per_m2": -3.73, "asymmetry": 0.1}, "Sn": {"Vzz_1e21_V_per_m2": -2.89, "asymmetry": 0.67}, "Br1": {"Vzz_1e21_V_per_m2": -16.7, "asymmetry": 0.02, "Vzz_axis": "at 86° to its shortest bond (to Y)", "isotope": "79Br", "quadrupole_coupling_size_MHz": 124, "highest_NQR_line_MHz": 62.2}, "Br2": {"Vzz_1e21_V_per_m2": -6.61, "asymmetry": 0.13, "Vzz_axis": "at 53° to its shortest bond (to Y)", "isotope": "79Br", "quadrupole_coupling_size_MHz": 49.3, "highest_NQR_line_MHz": 24.7}, "Br3": {"Vzz_1e21_V_per_m2": 6.84, "asymmetry": 0.86, "Vzz_axis": "towards a neighbouring Y", "isotope": "79Br", "quadrupole_coupling_size_MHz": 51.0, "highest_NQR_line_MHz": 28.5}, "Br4": {"Vzz_1e21_V_per_m2": 7.19, "asymmetry": 0.47, "Vzz_axis": "at 23° to its shortest bond (to Sn)", "isotope": "79Br", "quadrupole_coupling_size_MHz": 53.7, "highest_NQR_line_MHz": 27.8}, "Br5": {"Vzz_1e21_V_per_m2": -10.2, "asymmetry": 0.45, "Vzz_axis": "at 70° to its shortest bond (to Y)", "isotope": "79Br", "quadrupole_coupling_size_MHz": 76.0, "highest_NQR_line_MHz": 39.3}}}, "ground_state": {"method": "r²SCAN+rVV10", "program": "dft", "energy_above_hull_meV_per_atom": 38, "magnetic_order": "none"}, "notes_on_the_results": {"notes": ["By Löwdin's projections, Br1's p orbital along the axis of Vzz holds 1.88 electrons, and the two across it 1.76 each on average; Br4's p orbital along the axis of Vzz holds 1.71 electrons, and the two across it 1.80 each on average; Br5's p orbital along the axis of Vzz holds 1.84 electrons, and the two across it 1.76 each on average. These counts move charge from anions to cations, so they compare only between sites with like neighbours, and to about 0.03 electron. In our tests an imbalance of under 0.2 electron followed the gradient poorly.", "Where the asymmetry is near 1, Vzz's sign and axis say little."]}, "run_times": {"this_property": ["r²SCAN+rVV10 single point with electric field gradients (14 atoms, 100 k-points): 11 s on 16 vCPUs (Intel Xeon).", "r²SCAN+rVV10 single point (14 atoms, 100 k-points): 24 s on 16 vCPUs (Intel Xeon).", "Together these used 9.3 vCPU-minutes."]}}